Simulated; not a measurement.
{"formula": "V6Rh5Pt", "space_group": "Immm", "property": "magnetic moments under pressure", "method": {"name": "r²SCAN, from cells of slightly less and more volume with the shape and atoms relaxed, at 0 K", "program": "dft", "known_error": "In our tests of r²SCAN on three strongly magnetic metals, the net moment's fall with pressure was within 12% of the measured one in two of them, but three times too small in YFe₂, and in 29 crystals whose d ln m/d ln V was 1 or more, another meta-GGA found no magnetic order in half, and typically differed by a factor of two in the rest."}, "notes": ["The values leave out spin–orbit coupling.", "The remaining notes are on the crystal's structure and ground state.", "r²SCAN can give a metal moments that are too large, or that the real one lacks, and can choose the wrong order."], "caution": "The crystal's structure or ground state is in some doubt; see the notes after the results.", "values": {"log_moment_slope_with_log_volume": 6.15, "hydrostatic_bulk_modulus_GPa": 215}, "structure": {"cell": {"a": 3.854, "b": 7.316, "c": 11.624}, "sites": [["V", "4g", 0, 0.2442, 0], ["V", "8l", 0, 0.2525, 0.3308], ["Rh", "2b", 0, 0.5, 0.5], ["Rh", "4i", 0, 0, 0.1673], ["Rh", "4j", 0.5, 0, 0.3338], ["Pt", "2c", 0.5, 0.5, 0]], "relaxed_in": "r²SCAN", "starting_structure": "a calculated one from the Alexandria database"}, "ground_state": {"method": "r²SCAN", "program": "dft", "energy_above_hull_meV_per_atom": 25, "magnetic_order": "antiferromagnetic", "kind_of_order_is_decided_in_this_method": false}, "notes_on_the_results": {"notes": ["With 2% less and more volume (steps of 0.02 in ln V), and the shape and atoms relaxed, in the same magnetic order, the pressure changes by +4.54 and −4.08 GPa, which is a bulk modulus of 215 GPa. Each 1% of volume changes a by 0.32%, b by 0.25% and c by 0.43%.", "The integral of the spin density's size, which is 0.58 μB per atom, changes by −12.43% when squeezed and by +12.15% when stretched, so d ln m/d ln V is 6.15.", "The remaining notes are on the crystal's structure and ground state.", "The magnetic order is undecided, since the lowest states are too close to rank with confidence."]}, "run_times": {"this_property": ["r²SCAN relaxation in a fixed cell, 7 runs (24 atoms, 288 k-points, spin-polarised): from 2.4 min (1 step) to 10 min (4 steps) on 16 vCPUs, summing to 31 min."]}}